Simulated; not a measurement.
{"material": "amorphous Sc₀.₇Ga₀.₃O₁.₅ on GaN", "family": "amorphous insulators on GaN and silicon carbide", "design": {"channel": "GaN", "host": "Sc", "guest": "Ga", "share": 0.3, "nitrogen": 0}, "what": "one periodic stack of amorphous Sc₀.₇Ga₀.₃O₁.₅ and GaN(0001), with two interfaces", "formula": "Ga134Sc32H18N120O78", "method": "Quenched from the melt with the learned potential PET-MAD, and partly relaxed in r²SCAN with the channel's inner planes held. The barriers use this stack's line-up, HSE06 edges for the channel, and dielectric-dependent PBE0 edges for the vibrating glass. The channel is two mirrored halves, whose backs are capped with hydrogen and face each other across a gap.", "check_against_measurements": {"summary": "Barriers for holes were compared with 18 photoemission values from three groups, mostly of simple oxides on GaN. A change of insulator within one group's values was 0.63 eV off, against 1.03 eV for predicting no change, but among the metal oxides alone it was hardly better than predicting no change. Barriers for electrons failed the same check (1.6 eV off, no better than no change), and oxynitrides, the interface's own dipole and the other properties are unchecked.", "properties": {"barrier for holes": {"bar": "missed, with an error in a change of 0.63 eV, where 0.5 was allowed and predicting no change gives 1.03", "least_change_taken_as_resolved": "0.65 eV"}}, "failed": {"barrier for electrons": "an error in a change of 1.63 eV, against a bar of 0.50 and 1.60 for predicting no change"}}, "known_limit": "Against 12 measured cases on GaN and SiC, ten of this method's conduction edges were within about 0.8 eV, as often high as low. MgO's was about 3 eV too low, and that of an oxide of Al and Ti 1.5 eV too high. So a change in the barrier for electrons between insulators was no better than predicting none.", "caveats": ["By our own rule, a cell is partly crystallised if its cations' strongest Bragg peak is over half a perfect crystal's. Glassy ones have 0.15 to 0.4 of it, and some lie between.", "The hybrid's gaps of these glasses can miss those of real films by about 2 eV either way. Silica's is 9.9 eV against a measured 8.9 (Afanas'ev and Stesmans, 2000), and MgO's barriers on GaN are 2.3 eV for holes and 0.1 for electrons, against a measured 1.2 and 2.8 (Supardan and colleagues, 2019)."], "quench_ps": 13.8, "partly_crystallised": false, "strongest_bragg_peak_of_the_cations": 0.34, "barriers_ev": {"electrons": 1.683, "holes": 0.871}, "r2scan_gap_at_one_k_point_ev": 2.326, "largest_force_left_ev_angstrom": 0.12, "structure_from_learned_potential": {"lattice_angstrom": [[9.567, 5.524, 0.0], [-9.567, 5.524, 0.0], [0.0, 0.0, 46.292]], "sites_fractional": [["Ga", 0.9977, 0.4973, 0.6054], ["Ga", 0.1654, 0.8353, 0.6066], ["Ga", 0.9999, 0.9986, 0.6051], ["Ga", 0.1647, 0.3298, 0.6052], ["Ga", 0.3321, 0.6658, 0.5989], ["Ga", 0.3327, 0.1679, 0.6058], ["Ga", 0.5035, 0.5003, 0.608], ["Ga", 0.6667, 0.8341, 0.6081], ["Ga", 0.5003, 0.0042, 0.6077], ["Ga", 0.6653, 0.3329, 0.6056], ["Ga", 0.8334, 0.6654, 0.6062], ["Ga", 0.829, 0.1631, 0.605], ["N", 0.1651, 0.6667, 0.5923], ["N", 0.333, 0.9996, 0.5927], ["N", 0.1657, 0.1656, 0.5915], ["N", 0.3348, 0.4991, 0.5928], ["N", 0.4999, 0.8349, 0.5934], ["N", 0.4983, 0.3342, 0.5918], ["N", 0.6658, 0.6679, 0.5931], ["N", 0.8312, 0.9974, 0.5921], ["N", 0.6651, 0.1666, 0.5916], ["N", 0.8332, 0.4991, 0.5919], ["N", 0.9988, 0.8305, 0.5914], ["N", 0.9985, 0.3316, 0.5919], ["Ga", 0.1646, 0.6669, 0.5493], ["Ga", 0.3336, 0.0002, 0.5505], ["Ga", 0.1666, 0.1659, 0.5497], ["Ga", 0.3341, 0.4981, 0.5495], ["Ga", 0.5025, 0.836, 0.5499], ["Ga", 0.4998, 0.3335, 0.5501], ["Ga", 0.6666, 0.667, 0.5508], ["Ga", 0.8332, 0.9995, 0.5501], ["Ga", 0.6666, 0.1671, 0.5499], ["Ga", 0.8328, 0.4998, 0.55], ["Ga", 0.9996, 0.8327, 0.5499], ["Ga", 0.9996, 0.3328, 0.5499], ["N", 0.0, 0.5, 0.5362], ["N", 0.1667, 0.8333, 0.5362], ["N", 0.0, 0.0, 0.5362], ["N", 0.1667, 0.3333, 0.5362], ["N", 0.3333, 0.6667, 0.5362], ["N", 0.3333, 0.1667, 0.5362], ["N", 0.5, 0.5, 0.5362], ["N", 0.6667, 0.8333, 0.5362], ["N", 0.5, 0.0, 0.5362], ["N", 0.6667, 0.3333, 0.5362], ["N", 0.8333, 0.6667, 0.5362], ["N", 0.8333, 0.1667, 0.5362], ["Ga", 0.0, 0.5, 0.4939], ["Ga", 0.1667, 0.8333, 0.4939], ["Ga", 0.0, 0.0, 0.4939], ["Ga", 0.1667, 0.3333, 0.4939], ["Ga", 0.3333, 0.6667, 0.4939], ["Ga", 0.3333, 0.1667, 0.4939], ["Ga", 0.5, 0.5, 0.4939], ["Ga", 0.6667, 0.8333, 0.4939], ["Ga", 0.5, 0.0, 0.4939], ["Ga", 0.6667, 0.3333, 0.4939], ["Ga", 0.8333, 0.6667, 0.4939], ["Ga", 0.8333, 0.1667, 0.4939], ["N", 0.1667, 0.6667, 0.4801], ["N", 0.3333, 1.0, 0.4801], ["N", 0.1667, 0.1667, 0.4801], ["N", 0.3333, 0.5, 0.4801], ["N", 0.5, 0.8333, 0.4801], ["N", 0.5, 0.3333, 0.4801], ["N", 0.6667, 0.6667, 0.4801], ["N", 0.8333, 1.0, 0.4801], ["N", 0.6667, 0.1667, 0.4801], ["N", 0.8333, 0.5, 0.4801], ["N", 0.0, 0.8333, 0.4801], ["N", 1.0, 0.3333, 0.4801], ["Ga", 0.1667, 0.6667, 0.4378], ["Ga", 0.3333, 1.0, 0.4378], ["Ga", 0.1667, 0.1667, 0.4378], ["Ga", 0.3333, 0.5, 0.4378], ["Ga", 0.5, 0.8333, 0.4378], ["Ga", 0.5, 0.3333, 0.4378], ["Ga", 0.6667, 0.6667, 0.4378], ["Ga", 0.8333, 1.0, 0.4378], ["Ga", 0.6667, 0.1667, 0.4378], ["Ga", 0.8333, 0.5, 0.4378], ["Ga", 0.0, 0.8333, 0.4378], ["Ga", 1.0, 0.3333, 0.4378], ["N", 0.0, 0.5, 0.424], ["N", 0.1667, 0.8333, 0.424], ["N", 0.0, 0.0, 0.424], ["N", 0.1667, 0.3333, 0.424], ["N", 0.3333, 0.6667, 0.424], ["N", 0.3333, 0.1667, 0.424], ["N", 0.5, 0.5, 0.424], ["N", 0.6667, 0.8333, 0.424], ["N", 0.5, 0.0, 0.424], ["N", 0.6667, 0.3333, 0.424], ["N", 0.8333, 0.6667, 0.424], ["N", 0.8333, 0.1667, 0.424], ["Ga", 0.0, 0.5, 0.3817], ["Ga", 0.1667, 0.8333, 0.3817], ["Ga", 0.0, 0.0, 0.3817], ["Ga", 0.1667, 0.3333, 0.3817], ["Ga", 0.3333, 0.6667, 0.3817], ["Ga", 0.3333, 0.1667, 0.3817], ["Ga", 0.5, 0.5, 0.3817], ["Ga", 0.6667, 0.8333, 0.3817], ["Ga", 0.5, 0.0, 0.3817], ["Ga", 0.6667, 0.3333, 0.3817], ["Ga", 0.8333, 0.6667, 0.3817], ["Ga", 0.8333, 0.1667, 0.3817], ["N", 0.1667, 0.6667, 0.3679], ["N", 0.3333, 1.0, 0.3679], ["N", 0.1667, 0.1667, 0.3679], ["N", 0.3333, 0.5, 0.3679], ["N", 0.5, 0.8333, 0.3679], ["N", 0.5, 0.3333, 0.3679], ["N", 0.6667, 0.6667, 0.3679], ["N", 0.8333, 1.0, 0.3679], ["N", 0.6667, 0.1667, 0.3679], ["N", 0.8333, 0.5, 0.3679], ["N", 0.0, 0.8333, 0.3679], ["N", 1.0, 0.3333, 0.3679], ["H", 0.3333, 1.0, 0.3458], ["H", 0.1667, 0.1667, 0.3458], ["H", 0.3333, 0.5, 0.3458], ["H", 0.5, 0.8333, 0.3458], ["H", 0.6667, 0.6667, 0.3458], ["H", 0.6667, 0.1667, 0.3458], ["H", 0.8333, 0.5, 0.3458], ["H", 0.0, 0.8333, 0.3458], ["H", 1.0, 0.3333, 0.3458], ["Ga", 0.0038, 0.4983, 0.001], ["Ga", 0.1681, 0.8298, 0.0005], ["Ga", 0.0028, 0.9985, 0.9995], ["Ga", 0.169, 0.3293, 0.9995], ["Ga", 0.3308, 0.664, 0.0005], ["Ga", 0.3338, 0.162, 0.999], ["Ga", 0.4995, 0.4959, 0.0006], ["Ga", 0.6694, 0.8316, 0.0005], ["Ga", 0.5029, 0.9993, 0.9998], ["Ga", 0.6669, 0.3304, 0.9998], ["Ga", 0.8353, 0.6662, 0.0015], ["Ga", 0.836, 0.1668, 0.9997], ["N", 0.1673, 0.6645, 0.015], ["N", 0.3353, 0.998, 0.0138], ["N", 0.1687, 0.1632, 0.0136], ["N", 0.333, 0.4974, 0.0137], ["N", 0.5013, 0.8312, 0.0132], ["N", 0.4997, 0.3293, 0.0134], ["N", 0.6663, 0.6633, 0.0144], ["N", 0.8355, 0.9992, 0.0132], ["N", 0.6689, 0.1659, 0.0139], ["N", 0.8344, 0.4974, 0.0135], ["N", 0.0028, 0.8329, 0.0141], ["N", 0.0032, 0.3314, 0.014], ["Ga", 0.1669, 0.6666, 0.0566], ["Ga", 0.3337, 0.0001, 0.0559], ["Ga", 0.1672, 0.1662, 0.0558], ["Ga", 0.333, 0.4994, 0.056], ["Ga", 0.5002, 0.8333, 0.0558], ["Ga", 0.4998, 0.3325, 0.0558], ["Ga", 0.6665, 0.6662, 0.0564], ["Ga", 0.8339, 0.0003, 0.0558], ["Ga", 0.6671, 0.1667, 0.056], ["Ga", 0.8334, 0.4994, 0.056], ["Ga", 0.0009, 0.8339, 0.0562], ["Ga", 0.0007, 0.333, 0.056], ["N", 0.0, 0.5, 0.0699], ["N", 0.1667, 0.8333, 0.0699], ["N", 0.0, 0.0, 0.0699], ["N", 0.1667, 0.3333, 0.0699], ["N", 0.3333, 0.6667, 0.0699], ["N", 0.3333, 0.1667, 0.0699], ["N", 0.5, 0.5, 0.0699], ["N", 0.6667, 0.8333, 0.0699], ["N", 0.5, 0.0, 0.0699], ["N", 0.6667, 0.3333, 0.0699], ["N", 0.8333, 0.6667, 0.0699], ["N", 0.8333, 0.1667, 0.0699], ["Ga", 0.0, 0.5, 0.1122], ["Ga", 0.1667, 0.8333, 0.1122], ["Ga", 0.0, 0.0, 0.1122], ["Ga", 0.1667, 0.3333, 0.1122], ["Ga", 0.3333, 0.6667, 0.1122], ["Ga", 0.3333, 0.1667, 0.1122], ["Ga", 0.5, 0.5, 0.1122], ["Ga", 0.6667, 0.8333, 0.1122], ["Ga", 0.5, 0.0, 0.1122], ["Ga", 0.6667, 0.3333, 0.1122], ["Ga", 0.8333, 0.6667, 0.1122], ["Ga", 0.8333, 0.1667, 0.1122], ["N", 0.1667, 0.6667, 0.126], ["N", 0.3333, 1.0, 0.126], ["N", 0.1667, 0.1667, 0.126], ["N", 0.3333, 0.5, 0.126], ["N", 0.5, 0.8333, 0.126], ["N", 0.5, 0.3333, 0.126], ["N", 0.6667, 0.6667, 0.126], ["N", 0.8333, 1.0, 0.126], ["N", 0.6667, 0.1667, 0.126], ["N", 0.8333, 0.5, 0.126], ["N", 0.0, 0.8333, 0.126], ["N", 1.0, 0.3333, 0.126], ["Ga", 0.1667, 0.6667, 0.1683], ["Ga", 0.3333, 1.0, 0.1683], ["Ga", 0.1667, 0.1667, 0.1683], ["Ga", 0.3333, 0.5, 0.1683], ["Ga", 0.5, 0.8333, 0.1683], ["Ga", 0.5, 0.3333, 0.1683], ["Ga", 0.6667, 0.6667, 0.1683], ["Ga", 0.8333, 1.0, 0.1683], ["Ga", 0.6667, 0.1667, 0.1683], ["Ga", 0.8333, 0.5, 0.1683], ["Ga", 0.0, 0.8333, 0.1683], ["Ga", 1.0, 0.3333, 0.1683], ["N", 0.0, 0.5, 0.1821], ["N", 0.1667, 0.8333, 0.1821], ["N", 0.0, 0.0, 0.1821], ["N", 0.1667, 0.3333, 0.1821], ["N", 0.3333, 0.6667, 0.1821], ["N", 0.3333, 0.1667, 0.1821], ["N", 0.5, 0.5, 0.1821], ["N", 0.6667, 0.8333, 0.1821], ["N", 0.5, 0.0, 0.1821], ["N", 0.6667, 0.3333, 0.1821], ["N", 0.8333, 0.6667, 0.1821], ["N", 0.8333, 0.1667, 0.1821], ["Ga", 0.0, 0.5, 0.2244], ["Ga", 0.1667, 0.8333, 0.2244], ["Ga", 0.0, 0.0, 0.2244], ["Ga", 0.1667, 0.3333, 0.2244], ["Ga", 0.3333, 0.6667, 0.2244], ["Ga", 0.3333, 0.1667, 0.2244], ["Ga", 0.5, 0.5, 0.2244], ["Ga", 0.6667, 0.8333, 0.2244], ["Ga", 0.5, 0.0, 0.2244], ["Ga", 0.6667, 0.3333, 0.2244], ["Ga", 0.8333, 0.6667, 0.2244], ["Ga", 0.8333, 0.1667, 0.2244], ["N", 0.1667, 0.6667, 0.2382], ["N", 0.3333, 1.0, 0.2382], ["N", 0.1667, 0.1667, 0.2382], ["N", 0.3333, 0.5, 0.2382], ["N", 0.5, 0.8333, 0.2382], ["N", 0.5, 0.3333, 0.2382], ["N", 0.6667, 0.6667, 0.2382], ["N", 0.8333, 1.0, 0.2382], ["N", 0.6667, 0.1667, 0.2382], ["N", 0.8333, 0.5, 0.2382], ["N", 0.0, 0.8333, 0.2382], ["N", 1.0, 0.3333, 0.2382], ["H", 0.3333, 1.0, 0.2603], ["H", 0.1667, 0.1667, 0.2603], ["H", 0.3333, 0.5, 0.2603], ["H", 0.5, 0.8333, 0.2603], ["H", 0.6667, 0.6667, 0.2603], ["H", 0.6667, 0.1667, 0.2603], ["H", 0.8333, 0.5, 0.2603], ["H", 0.0, 0.8333, 0.2603], ["H", 1.0, 0.3333, 0.2603], ["O", 0.2272, 0.2158, 0.8177], ["O", 0.8307, 0.6544, 0.646], ["Sc", 0.1932, 0.3757, 0.8261], ["O", 0.1553, 0.6362, 0.7999], ["O", 0.6194, 0.3044, 0.7464], ["Sc", 0.7354, 0.4757, 0.774], ["Sc", 0.6893, 0.9143, 0.8245], ["O", 0.8547, 0.3564, 0.9153], ["O", 0.3518, 0.0463, 0.6927], ["O", 0.3318, 0.5169, 0.6894], ["Sc", 0.4938, 0.6605, 0.9428], ["O", 0.5043, 0.3278, 0.69], ["O", 0.1963, 0.9959, 0.9051], ["O", 0.331, 0.1557, 0.9583], ["Sc", 0.3759, 0.892, 0.7091], ["Sc", 0.5221, 0.5865, 0.8243], ["Ga", 0.675, 0.3861, 0.8353], ["Ga", 0.5225, 0.1806, 0.6682], ["O", 0.8198, 0.8346, 0.9053], ["O", 0.3269, 0.1703, 0.6456], ["O", 0.0108, 0.4933, 0.6457], ["O", 0.4895, 0.4923, 0.9603], ["O", 0.6659, 0.172, 0.6907], ["O", 0.3366, 0.2876, 0.9074], ["O", 0.8452, 0.4711, 0.8119], ["O", 0.5226, 0.754, 0.8011], ["Ga", 0.8662, 0.1148, 0.7728], ["O", 0.0223, 0.1507, 0.7484], ["Sc", 0.8362, 0.5184, 0.9376], ["O", 0.7183, 0.103, 0.8029], ["Sc", 0.0586, 0.4751, 0.7725], ["O", 0.7151, 0.2654, 0.856], ["Sc", 0.8423, 0.8519, 0.6682], ["O", 0.6211, 0.5641, 0.7903], ["Sc", 0.7801, 0.3134, 0.7216], ["O", 0.0063, 0.9794, 0.6442], ["Sc", 0.5241, 0.6847, 0.6929], ["O", 0.8403, 0.1892, 0.9602], ["O", 0.8016, 0.9306, 0.7848], ["Sc", 0.6769, 0.7397, 0.7683], ["O", 0.16, 0.5197, 0.9077], ["Sc", 0.6701, 0.644, 0.8832], ["O", 0.6771, 0.5065, 0.9135], ["Sc", 0.8558, 0.2442, 0.8305], ["Ga", 0.6813, 0.0249, 0.6717], ["Ga", 0.3492, 0.1532, 0.8876], ["O", 0.2308, 0.7336, 0.8545], ["O", 0.3957, 0.102, 0.8548], ["O", 0.678, 0.7511, 0.8471], ["O", 0.8259, 0.5117, 0.6944], ["O", 0.5017, 0.656, 0.9009], ["Sc", 0.5833, 0.1194, 0.7738], ["O", 0.0185, 0.6526, 0.9148], ["O", 0.1801, 0.6836, 0.6975], ["Sc", 0.8406, 0.0257, 0.8919], ["Sc", 0.3665, 0.1354, 0.8114], ["O", 0.193, 0.8225, 0.9614], ["O", 0.6966, 0.6656, 0.6919], ["O", 0.5211, 0.6686, 0.7377], ["O", 0.5265, 0.0303, 0.6466], ["Ga", 0.032, 0.5883, 0.8299], ["O", 0.1552, 0.3027, 0.9598], ["O", 0.9898, 0.8152, 0.6933], ["O", 0.8448, 0.0787, 0.8508], ["O", 0.3079, 0.4509, 0.79], ["Sc", 0.0138, 0.3305, 0.9371], ["Sc", 0.4185, 0.199, 0.7303], ["Ga", 0.8432, 0.6673, 0.7144], ["Sc", 0.3283, 0.338, 0.6721], ["O", 0.8366, 0.1687, 0.645], ["O", 0.6675, 0.3404, 0.9591], ["O", 0.2068, 0.5159, 0.7433], ["O", 0.4502, 0.0161, 0.7416], ["O", 0.9663, 0.6377, 0.8615], ["O", 0.9024, 0.468, 0.752], ["Sc", 0.9821, 0.484, 0.8855], ["Sc", 0.3342, 0.6591, 0.8809], ["O", 0.8403, 0.0126, 0.6923], ["O", 0.6819, 0.0512, 0.903], ["O", 0.1639, 0.1627, 0.6927], ["O", 0.0049, 0.2892, 0.7958], ["O", 0.4106, 0.9803, 0.8016], ["Sc", 0.1581, 0.1529, 0.9336], ["Sc", 0.3679, 0.8, 0.8175], ["O", 0.0128, 0.3357, 0.698], ["O", 0.8436, 0.678, 0.9614], ["O", 0.6756, 0.8139, 0.9601], ["O", 0.6517, 0.3392, 0.6448], ["Ga", 0.8426, 0.8298, 0.9445], ["O", 0.3023, 0.8096, 0.91], ["Sc", 0.1713, 0.0036, 0.6699], ["O", 0.0118, 0.1762, 0.9106], ["Ga", 0.6668, 0.4917, 0.6675], ["O", 0.327, 0.659, 0.96], ["O", 0.5191, 0.8987, 0.8499], ["O", 0.8053, 0.6681, 0.7516], ["Ga", 0.3712, 0.5108, 0.7522], ["O", 0.5706, 0.2796, 0.8031], ["O", 0.0183, 0.5071, 0.9608], ["Ga", 0.9957, 0.324, 0.6576], ["Sc", 0.0202, 0.6611, 0.6698], ["Sc", 0.2075, 0.2313, 0.7721], ["O", 0.999, 0.9868, 0.9589], ["O", 0.5991, 0.482, 0.8517], ["Ga", 0.0044, 0.1507, 0.7089], ["O", 0.6754, 0.8523, 0.648], ["O", 0.3466, 0.3426, 0.7395], ["O", 0.5071, 0.4985, 0.648], ["O", 0.3061, 0.1275, 0.7689], ["Ga", 0.1742, 0.6635, 0.9394], ["Sc", 0.3419, 0.9815, 0.9378], ["Sc", 0.6785, 0.1698, 0.9357], ["O", 0.1566, 0.8288, 0.6462], ["Ga", 0.1784, 0.5193, 0.7046], ["O", 0.5151, 0.0196, 0.9601], ["Sc", 0.5066, 0.3516, 0.9344], ["Sc", 0.1381, 0.8007, 0.8852], ["O", 0.7661, 0.1635, 0.7483], ["Sc", 0.5642, 0.0738, 0.8712], ["O", 0.0327, 0.4225, 0.8473], ["O", 0.4992, 0.1527, 0.9104], ["O", 0.5286, 0.8664, 0.693], ["O", 0.3417, 0.5425, 0.8476], ["O", 0.1597, 0.3315, 0.6449]]}, "structure_after_r2scan": {"lattice_angstrom": [[9.567, 5.524, 0.0], [-9.567, 5.524, 0.0], [0.0, 0.0, 46.292]], "sites_fractional": [["Ga", 0.9989, 0.5007, 0.6054], ["Ga", 0.1668, 0.839, 0.6066], ["Ga", 0.0009, 0.0015, 0.6051], ["Ga", 0.1661, 0.3331, 0.6055], ["Ga", 0.3337, 0.6687, 0.5994], ["Ga", 0.3343, 0.1717, 0.6061], ["Ga", 0.5044, 0.5033, 0.6081], ["Ga", 0.6676, 0.8368, 0.6082], ["Ga", 0.5015, 0.0076, 0.6078], ["Ga", 0.6669, 0.3365, 0.6058], ["Ga", 0.8346, 0.6689, 0.6061], ["Ga", 0.8303, 0.1662, 0.6053], ["N", 0.1667, 0.6699, 0.5924], ["N", 0.3344, 0.0033, 0.5927], ["N", 0.1671, 0.1689, 0.5916], ["N", 0.3358, 0.5019, 0.5927], ["N", 0.501, 0.8381, 0.5934], ["N", 0.4999, 0.3375, 0.5918], ["N", 0.6667, 0.6707, 0.593], ["N", 0.8323, 0.0006, 0.5922], ["N", 0.6669, 0.1701, 0.5917], ["N", 0.8346, 0.5023, 0.5919], ["N", 0.0001, 0.8338, 0.5914], ["N", 0.9998, 0.3346, 0.5919], ["Ga", 0.1649, 0.6673, 0.5495], ["Ga", 0.3337, 0.0007, 0.5506], ["Ga", 0.1668, 0.1664, 0.5499], ["Ga", 0.3342, 0.4984, 0.5497], ["Ga", 0.5027, 0.8364, 0.55], ["Ga", 0.4999, 0.3338, 0.5503], ["Ga", 0.6667, 0.6672, 0.5508], ["Ga", 0.8333, 0.9999, 0.5503], ["Ga", 0.6667, 0.1675, 0.5501], ["Ga", 0.8328, 0.5002, 0.5501], ["Ga", 0.9996, 0.833, 0.5499], ["Ga", 0.9996, 0.333, 0.55], ["N", 0.0, 0.5, 0.5362], ["N", 0.1667, 0.8333, 0.5362], ["N", 0.0, 0.0, 0.5362], ["N", 0.1667, 0.3333, 0.5362], ["N", 0.3333, 0.6667, 0.5362], ["N", 0.3333, 0.1667, 0.5362], ["N", 0.5, 0.5, 0.5362], ["N", 0.6667, 0.8333, 0.5362], ["N", 0.5, 0.0, 0.5362], ["N", 0.6667, 0.3333, 0.5362], ["N", 0.8333, 0.6667, 0.5362], ["N", 0.8333, 0.1667, 0.5362], ["Ga", 0.0, 0.5, 0.4939], ["Ga", 0.1667, 0.8333, 0.4939], ["Ga", 0.0, 0.0, 0.4939], ["Ga", 0.1667, 0.3333, 0.4939], ["Ga", 0.3333, 0.6667, 0.4939], ["Ga", 0.3333, 0.1667, 0.4939], ["Ga", 0.5, 0.5, 0.4939], ["Ga", 0.6667, 0.8333, 0.4939], ["Ga", 0.5, 0.0, 0.4939], ["Ga", 0.6667, 0.3333, 0.4939], ["Ga", 0.8333, 0.6667, 0.4939], ["Ga", 0.8333, 0.1667, 0.4939], ["N", 0.1667, 0.6667, 0.4801], ["N", 0.3333, 1.0, 0.4801], ["N", 0.1667, 0.1667, 0.4801], ["N", 0.3333, 0.5, 0.4801], ["N", 0.5, 0.8333, 0.4801], ["N", 0.5, 0.3333, 0.4801], ["N", 0.6667, 0.6667, 0.4801], ["N", 0.8333, 1.0, 0.4801], ["N", 0.6667, 0.1667, 0.4801], ["N", 0.8333, 0.5, 0.4801], ["N", 0.0, 0.8333, 0.4801], ["N", 1.0, 0.3333, 0.4801], ["Ga", 0.1667, 0.6667, 0.4378], ["Ga", 0.3333, 1.0, 0.4378], ["Ga", 0.1667, 0.1667, 0.4378], ["Ga", 0.3333, 0.5, 0.4378], ["Ga", 0.5, 0.8333, 0.4378], ["Ga", 0.5, 0.3333, 0.4378], ["Ga", 0.6667, 0.6667, 0.4378], ["Ga", 0.8333, 1.0, 0.4378], ["Ga", 0.6667, 0.1667, 0.4378], ["Ga", 0.8333, 0.5, 0.4378], ["Ga", 0.0, 0.8333, 0.4378], ["Ga", 1.0, 0.3333, 0.4378], ["N", 0.0, 0.5, 0.424], ["N", 0.1667, 0.8333, 0.424], ["N", 0.0, 0.0, 0.424], ["N", 0.1667, 0.3333, 0.424], ["N", 0.3333, 0.6667, 0.424], ["N", 0.3333, 0.1667, 0.424], ["N", 0.5, 0.5, 0.424], ["N", 0.6667, 0.8333, 0.424], ["N", 0.5, 0.0, 0.424], ["N", 0.6667, 0.3333, 0.424], ["N", 0.8333, 0.6667, 0.424], ["N", 0.8333, 0.1667, 0.424], ["Ga", 0.0, 0.5, 0.3817], ["Ga", 0.1667, 0.8333, 0.3817], ["Ga", 0.0, 0.0, 0.3817], ["Ga", 0.1667, 0.3333, 0.3817], ["Ga", 0.3333, 0.6667, 0.3817], ["Ga", 0.3333, 0.1667, 0.3817], ["Ga", 0.5, 0.5, 0.3817], ["Ga", 0.6667, 0.8333, 0.3817], ["Ga", 0.5, 0.0, 0.3817], ["Ga", 0.6667, 0.3333, 0.3817], ["Ga", 0.8333, 0.6667, 0.3817], ["Ga", 0.8333, 0.1667, 0.3817], ["N", 0.1667, 0.6667, 0.3679], ["N", 0.3333, 1.0, 0.3679], ["N", 0.1667, 0.1667, 0.3679], ["N", 0.3333, 0.5, 0.3679], ["N", 0.5, 0.8333, 0.3679], ["N", 0.5, 0.3333, 0.3679], ["N", 0.6667, 0.6667, 0.3679], ["N", 0.8333, 1.0, 0.3679], ["N", 0.6667, 0.1667, 0.3679], ["N", 0.8333, 0.5, 0.3679], ["N", 0.0, 0.8333, 0.3679], ["N", 1.0, 0.3333, 0.3679], ["H", 0.3333, 1.0, 0.3458], ["H", 0.1667, 0.1667, 0.3458], ["H", 0.3333, 0.5, 0.3458], ["H", 0.5, 0.8333, 0.3458], ["H", 0.6667, 0.6667, 0.3458], ["H", 0.6667, 0.1667, 0.3458], ["H", 0.8333, 0.5, 0.3458], ["H", 0.0, 0.8333, 0.3458], ["H", 1.0, 0.3333, 0.3458], ["Ga", 0.0022, 0.4983, 0.001], ["Ga", 0.1664, 0.8296, 0.0005], ["Ga", 0.0013, 0.9984, 0.9998], ["Ga", 0.1671, 0.3296, 0.9993], ["Ga", 0.3285, 0.6634, 0.0004], ["Ga", 0.3319, 0.1616, 0.999], ["Ga", 0.4983, 0.4963, 0.0008], ["Ga", 0.6677, 0.8317, 0.0007], ["Ga", 0.501, 0.9991, 0.9999], ["Ga", 0.6651, 0.3304, 0.0001], ["Ga", 0.834, 0.6668, 0.0017], ["Ga", 0.8345, 0.1669, 0.9999], ["N", 0.1659, 0.6645, 0.015], ["N", 0.3337, 0.9978, 0.0139], ["N", 0.1672, 0.1637, 0.0136], ["N", 0.3316, 0.4975, 0.0138], ["N", 0.4995, 0.8307, 0.0132], ["N", 0.4979, 0.3293, 0.0136], ["N", 0.6653, 0.6636, 0.0146], ["N", 0.8342, 0.9992, 0.0134], ["N", 0.6672, 0.1659, 0.014], ["N", 0.8331, 0.4978, 0.0135], ["N", 0.0017, 0.8331, 0.0143], ["N", 0.002, 0.3316, 0.0141], ["Ga", 0.1667, 0.6666, 0.0565], ["Ga", 0.3335, 0.0001, 0.0558], ["Ga", 0.167, 0.1664, 0.0557], ["Ga", 0.3326, 0.4994, 0.0559], ["Ga", 0.4998, 0.8332, 0.0558], ["Ga", 0.4995, 0.3324, 0.0558], ["Ga", 0.6663, 0.6662, 0.0564], ["Ga", 0.8338, 0.0003, 0.0558], ["Ga", 0.6668, 0.1666, 0.056], ["Ga", 0.8333, 0.4995, 0.056], ["Ga", 0.0008, 0.8339, 0.0562], ["Ga", 0.0006, 0.333, 0.056], ["N", 0.0, 0.5, 0.0699], ["N", 0.1667, 0.8333, 0.0699], ["N", 0.0, 0.0, 0.0699], ["N", 0.1667, 0.3333, 0.0699], ["N", 0.3333, 0.6667, 0.0699], ["N", 0.3333, 0.1667, 0.0699], ["N", 0.5, 0.5, 0.0699], ["N", 0.6667, 0.8333, 0.0699], ["N", 0.5, 0.0, 0.0699], ["N", 0.6667, 0.3333, 0.0699], ["N", 0.8333, 0.6667, 0.0699], ["N", 0.8333, 0.1667, 0.0699], ["Ga", 0.0, 0.5, 0.1122], ["Ga", 0.1667, 0.8333, 0.1122], ["Ga", 0.0, 0.0, 0.1122], ["Ga", 0.1667, 0.3333, 0.1122], ["Ga", 0.3333, 0.6667, 0.1122], ["Ga", 0.3333, 0.1667, 0.1122], ["Ga", 0.5, 0.5, 0.1122], ["Ga", 0.6667, 0.8333, 0.1122], ["Ga", 0.5, 0.0, 0.1122], ["Ga", 0.6667, 0.3333, 0.1122], ["Ga", 0.8333, 0.6667, 0.1122], ["Ga", 0.8333, 0.1667, 0.1122], ["N", 0.1667, 0.6667, 0.126], ["N", 0.3333, 1.0, 0.126], ["N", 0.1667, 0.1667, 0.126], ["N", 0.3333, 0.5, 0.126], ["N", 0.5, 0.8333, 0.126], ["N", 0.5, 0.3333, 0.126], ["N", 0.6667, 0.6667, 0.126], ["N", 0.8333, 1.0, 0.126], ["N", 0.6667, 0.1667, 0.126], ["N", 0.8333, 0.5, 0.126], ["N", 0.0, 0.8333, 0.126], ["N", 1.0, 0.3333, 0.126], ["Ga", 0.1667, 0.6667, 0.1683], ["Ga", 0.3333, 1.0, 0.1683], ["Ga", 0.1667, 0.1667, 0.1683], ["Ga", 0.3333, 0.5, 0.1683], ["Ga", 0.5, 0.8333, 0.1683], ["Ga", 0.5, 0.3333, 0.1683], ["Ga", 0.6667, 0.6667, 0.1683], ["Ga", 0.8333, 1.0, 0.1683], ["Ga", 0.6667, 0.1667, 0.1683], ["Ga", 0.8333, 0.5, 0.1683], ["Ga", 0.0, 0.8333, 0.1683], ["Ga", 1.0, 0.3333, 0.1683], ["N", 0.0, 0.5, 0.1821], ["N", 0.1667, 0.8333, 0.1821], ["N", 0.0, 0.0, 0.1821], ["N", 0.1667, 0.3333, 0.1821], ["N", 0.3333, 0.6667, 0.1821], ["N", 0.3333, 0.1667, 0.1821], ["N", 0.5, 0.5, 0.1821], ["N", 0.6667, 0.8333, 0.1821], ["N", 0.5, 0.0, 0.1821], ["N", 0.6667, 0.3333, 0.1821], ["N", 0.8333, 0.6667, 0.1821], ["N", 0.8333, 0.1667, 0.1821], ["Ga", 0.0, 0.5, 0.2244], ["Ga", 0.1667, 0.8333, 0.2244], ["Ga", 0.0, 0.0, 0.2244], ["Ga", 0.1667, 0.3333, 0.2244], ["Ga", 0.3333, 0.6667, 0.2244], ["Ga", 0.3333, 0.1667, 0.2244], ["Ga", 0.5, 0.5, 0.2244], ["Ga", 0.6667, 0.8333, 0.2244], ["Ga", 0.5, 0.0, 0.2244], ["Ga", 0.6667, 0.3333, 0.2244], ["Ga", 0.8333, 0.6667, 0.2244], ["Ga", 0.8333, 0.1667, 0.2244], ["N", 0.1667, 0.6667, 0.2382], ["N", 0.3333, 1.0, 0.2382], ["N", 0.1667, 0.1667, 0.2382], ["N", 0.3333, 0.5, 0.2382], ["N", 0.5, 0.8333, 0.2382], ["N", 0.5, 0.3333, 0.2382], ["N", 0.6667, 0.6667, 0.2382], ["N", 0.8333, 1.0, 0.2382], ["N", 0.6667, 0.1667, 0.2382], ["N", 0.8333, 0.5, 0.2382], ["N", 0.0, 0.8333, 0.2382], ["N", 1.0, 0.3333, 0.2382], ["H", 0.3333, 1.0, 0.2603], ["H", 0.1667, 0.1667, 0.2603], ["H", 0.3333, 0.5, 0.2603], ["H", 0.5, 0.8333, 0.2603], ["H", 0.6667, 0.6667, 0.2603], ["H", 0.6667, 0.1667, 0.2603], ["H", 0.8333, 0.5, 0.2603], ["H", 0.0, 0.8333, 0.2603], ["H", 1.0, 0.3333, 0.2603], ["O", 0.2255, 0.2195, 0.8167], ["O", 0.8312, 0.6614, 0.6458], ["Sc", 0.1954, 0.3815, 0.8245], ["O", 0.1632, 0.6462, 0.7997], ["O", 0.6227, 0.3161, 0.7463], ["Sc", 0.7395, 0.4876, 0.7735], ["Sc", 0.6925, 0.9272, 0.8242], ["O", 0.8431, 0.3514, 0.9165], ["O", 0.3502, 0.0539, 0.6928], ["O", 0.3314, 0.5269, 0.6893], ["Sc", 0.4887, 0.6589, 0.9433], ["O", 0.5053, 0.3367, 0.6898], ["O", 0.1954, 0.9917, 0.9045], ["O", 0.3256, 0.1517, 0.9587], ["Sc", 0.3761, 0.9012, 0.7092], ["Sc", 0.5263, 0.5984, 0.8246], ["Ga", 0.6872, 0.4037, 0.8345], ["Ga", 0.52, 0.1881, 0.6677], ["O", 0.8128, 0.8327, 0.9059], ["O", 0.3311, 0.1768, 0.6458], ["O", 0.0103, 0.4992, 0.6456], ["O", 0.4856, 0.491, 0.9608], ["O", 0.6633, 0.1806, 0.6907], ["O", 0.3307, 0.2836, 0.9082], ["O", 0.8564, 0.4782, 0.8106], ["O", 0.5245, 0.7639, 0.8016], ["Ga", 0.8685, 0.1242, 0.772], ["O", 0.0232, 0.1559, 0.748], ["Sc", 0.829, 0.5162, 0.9381], ["O", 0.7217, 0.1151, 0.8024], ["Sc", 0.0534, 0.4863, 0.7726], ["O", 0.7355, 0.2932, 0.8574], ["Sc", 0.8418, 0.8605, 0.6682], ["O", 0.6311, 0.5794, 0.7913], ["Sc", 0.782, 0.3252, 0.7208], ["O", 0.0062, 0.9865, 0.6441], ["Sc", 0.5249, 0.6938, 0.6927], ["O", 0.8351, 0.1871, 0.9607], ["O", 0.8026, 0.9406, 0.7844], ["Sc", 0.677, 0.7488, 0.7681], ["O", 0.1405, 0.5066, 0.9074], ["Sc", 0.6631, 0.6463, 0.8838], ["O", 0.6702, 0.5059, 0.9142], ["Sc", 0.8615, 0.2567, 0.8292], ["Ga", 0.6799, 0.0339, 0.6721], ["Ga", 0.3464, 0.1522, 0.8879], ["O", 0.2324, 0.7351, 0.8546], ["O", 0.4056, 0.1194, 0.8546], ["O", 0.6743, 0.7642, 0.8491], ["O", 0.8262, 0.5206, 0.694], ["O", 0.4887, 0.649, 0.9016], ["Sc", 0.5861, 0.1318, 0.7734], ["O", 0.0074, 0.6452, 0.9145], ["O", 0.1792, 0.6908, 0.6973], ["Sc", 0.8347, 0.0231, 0.8908], ["Sc", 0.3714, 0.1486, 0.8112], ["O", 0.1864, 0.8195, 0.9615], ["O", 0.6973, 0.6741, 0.6917], ["O", 0.52, 0.6761, 0.7375], ["O", 0.5264, 0.037, 0.6466], ["Ga", 0.0462, 0.5989, 0.8306], ["O", 0.1499, 0.3017, 0.9598], ["O", 0.9909, 0.8238, 0.693], ["O", 0.8465, 0.091, 0.8505], ["O", 0.3162, 0.4576, 0.7894], ["Sc", 0.0074, 0.3272, 0.9365], ["Sc", 0.4228, 0.2095, 0.7297], ["Ga", 0.8443, 0.6762, 0.7141], ["Sc", 0.3286, 0.3468, 0.673], ["O", 0.8373, 0.1754, 0.6452], ["O", 0.6614, 0.3382, 0.9596], ["O", 0.2031, 0.5216, 0.7437], ["O", 0.4551, 0.0275, 0.741], ["O", 0.9644, 0.6387, 0.8609], ["O", 0.9041, 0.4837, 0.7505], ["Sc", 0.957, 0.4719, 0.8843], ["Sc", 0.314, 0.6368, 0.8816], ["O", 0.8392, 0.0204, 0.6923], ["O", 0.6816, 0.0563, 0.9024], ["O", 0.1619, 0.1696, 0.6922], ["O", 0.0094, 0.3002, 0.795], ["O", 0.4118, 0.9927, 0.8008], ["Sc", 0.1529, 0.151, 0.9342], ["Sc", 0.3743, 0.8153, 0.8175], ["O", 0.0127, 0.3434, 0.698], ["O", 0.8405, 0.678, 0.9618], ["O", 0.6716, 0.8121, 0.9606], ["O", 0.6528, 0.3468, 0.6448], ["Ga", 0.839, 0.8297, 0.9449], ["O", 0.291, 0.7978, 0.9109], ["Sc", 0.1703, 0.0097, 0.6699], ["O", 0.0032, 0.1685, 0.9114], ["Ga", 0.6671, 0.4997, 0.6673], ["O", 0.32, 0.6543, 0.9601], ["O", 0.5289, 0.9263, 0.8475], ["O", 0.8033, 0.6773, 0.7509], ["Ga", 0.3692, 0.518, 0.7515], ["O", 0.5783, 0.2927, 0.8035], ["O", 0.0128, 0.5046, 0.9611], ["Ga", 0.997, 0.3309, 0.6577], ["Sc", 0.0202, 0.6678, 0.6696], ["Sc", 0.2108, 0.2397, 0.7711], ["O", 0.9962, 0.9851, 0.9594], ["O", 0.6083, 0.4959, 0.8514], ["Ga", 0.0039, 0.1583, 0.7087], ["O", 0.6739, 0.8564, 0.648], ["O", 0.3438, 0.351, 0.7374], ["O", 0.5066, 0.5051, 0.648], ["O", 0.3179, 0.1446, 0.7686], ["Ga", 0.1642, 0.6578, 0.9395], ["Sc", 0.3364, 0.9763, 0.9376], ["Sc", 0.6737, 0.1671, 0.9361], ["O", 0.1561, 0.8352, 0.646], ["Ga", 0.1776, 0.5271, 0.7049], ["O", 0.5089, 0.0161, 0.9603], ["Sc", 0.5014, 0.3495, 0.9349], ["Sc", 0.133, 0.7943, 0.8856], ["O", 0.7722, 0.179, 0.748], ["Sc", 0.5749, 0.0937, 0.8705], ["O", 0.04, 0.4303, 0.8475], ["O", 0.4957, 0.1519, 0.9108], ["O", 0.5286, 0.8747, 0.693], ["O", 0.343, 0.5402, 0.8478], ["O", 0.1613, 0.3391, 0.645]]}, "definitions": "The barrier for holes is the channel's valence edge less the insulator's, and that for electrons is the insulator's conduction edge less the channel's. By our own rule, the glass's valence edge passes over one filled level for every 20 anions, which in oxides usually puts it 0.2 to 0.7 eV under the highest, and with nitrogen can put it further. Its conduction edge passes over up to as many empty levels that are spread over fewer than ten atoms.", "run_times": ["r²SCAN and HSE06 on the channel's crystal (4 atoms): 11 s on 16 vCPUs (Intel Xeon).", "melt, quench and vibrations of the glass with PET-MAD, 6 runs (110 atoms): 2,546 to 2,725 s each on 4 vCPUs (Intel Xeon).", "r²SCAN relaxation of the glass in the DFT code, 6 runs (110 atoms): 106 to 721 s each on 16 vCPUs (AMD EPYC, Intel Xeon).", "levels of the glass in the DFT code, once with HSE06 and twice with dielectric-dependent PBE0, 6 runs (110 atoms): 258 to 551 s each on 16 vCPUs (AMD EPYC, Intel Xeon).", "melt and quench of the insulator on the channel with PET-MAD, 10 runs (292 atoms): 1,356 to 5,800 s each on 16 vCPUs (AMD EPYC).", "r²SCAN relaxation of the stack in the DFT code, 10 runs (382 atoms): 330 to 889 s each on 16 vCPUs (AMD EPYC, Intel Xeon)."]}